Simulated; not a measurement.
{"formula": "KSr2AcS4", "space_group": "P2/m", "property": "Bader charges", "method": {"name": "r²SCAN+rVV10, with Bader's analysis of the density", "program": "our DFT code", "known_error": "In our tests on over 100 crystals, our DFT code's and VASP's mean charges of an element differed by 0.01 e in the median, and by about 0.3 e at most, in perchlorates, where our DFT code's match a calculation with all the electrons."}, "notes": ["A Bader charge is not an oxidation state: in a salt it's usually smaller, and in an alloy it also counts how the atoms share the space.", "Our own script averages the atoms' charges, and gives any maximum of the density on a bond between two like atoms of a non-metal or metalloid to those atoms.", "The values leave out spin–orbit coupling.", "The remaining notes are on the crystal's structure and ground state.", "The gap in r²SCAN+rVV10 is typically 20 to 30% too narrow, by our tests."], "values": {"mean_charges_e": {"K": 0.78, "Sr": 1.53, "Ac": 2.06, "S": -1.47}, "mean_basin_volumes_Å3": {"K": 19.4, "Sr": 19.2, "Ac": 25.4, "S": 36.0}}, "structure": {"cell": {"a": 7.443, "b": 4.331, "c": 7.44, "beta": 108.69}, "sites": [["K", "1a", 0, 0, 0], ["Sr", "1e", 0.5, 0.5, 0], ["Sr", "1g", 0.5, 0, 0.5], ["Ac", "1f", 0, 0.5, 0.5], ["S", "2m", 0.2512, 0, 0.7417], ["S", "2n", 0.2611, 0.5, 0.2677]], "relaxed_in": "r²SCAN+rVV10", "starting_structure": "a calculated one from the Alexandria database"}, "ground_state": {"method": "r²SCAN+rVV10", "program": "our DFT code", "energy_above_hull_meV_per_atom": 41, "magnetic_order": "none"}, "run_times": {"this_property": ["Our DFT code, r²SCAN+rVV10 single point with Bader charges (8 atoms, 168 k-points): 35 s on 4 vCPUs (Intel Xeon)."]}}